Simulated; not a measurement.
{"formula": "SrY2PdO5", "space_group": "P4/mbm", "property": "infrared spectrum", "method": {"name": "r²SCAN, from the harmonic vibrations at Γ and the Born charges", "program": "dft", "known_error": "In our tests of r²SCAN on 200 measured infrared and Raman lines of 41 crystals, half of the frequencies were within 1.6% and nine in ten within 7%, soft ones worst, but no intensity was compared with a measurement."}, "notes": ["By symmetry, the optical modes are 3A1g + 2B1g + 3B2g + 4Eg, seen in Raman spectra alone; 5A2u + 10Eu, seen in infrared spectra alone; and 3A1u + 2A2g + 4B1u + B2u, seen in neither.", "Only a few kinds of bond are examined in naming a mode's motion, so it may also stretch others.", "The lines are at their harmonic, transverse frequencies, and a negative one is imaginary. Stability away from Γ wasn't calculated. Intensities are areas, averaged over directions and for a mole of the formula as it's written. A relative one has the largest as 100, and is null where symmetry forbids the line. Brackets give the direction of the field that is absorbed. Only the main shares of the kinetic energy are given.", "The remaining notes are on the crystal's structure and ground state.", "In our tests on compounds of Rh, Ir, Pd, Pt or Au with oxygen or a halogen, the gap in r²SCAN was typically 30 to 50% narrower than HSE06's, which may itself be too wide."], "caution": "Some of these results are doubtful; see the notes after them.", "values": {"infrared_active_lines": 15, "strongest_line_cm-1": 633, "its_intensity_km_per_mol": 1507, "total_intensity_km_per_mol": 7170, "highest_polar_longitudinal_frequency_cm-1": 747, "lines": [{"frequency_cm-1": -19, "symmetry": "A1u", "relative_intensity": null, "raman_active": false, "kinetic_energy": "O 94%"}, {"frequency_cm-1": 41, "symmetry": "A2u (∥ c)", "relative_intensity": 20, "raman_active": false, "kinetic_energy": "Sr 74%"}, {"frequency_cm-1": 60, "symmetry": "A1u", "relative_intensity": null, "raman_active": false, "kinetic_energy": "Sr 92%"}, {"frequency_cm-1": 92, "symmetry": "Eu (⊥ c)", "relative_intensity": 0, "raman_active": false, "kinetic_energy": "Sr 88%"}, {"frequency_cm-1": 97, "symmetry": "Eu (⊥ c)", "relative_intensity": 23, "raman_active": false, "kinetic_energy": "Sr 76%"}, {"frequency_cm-1": 97, "symmetry": "B1g", "relative_intensity": null, "raman_active": true, "kinetic_energy": "Y 100%"}, {"frequency_cm-1": 99, "symmetry": "Eg", "relative_intensity": null, "raman_active": true, "kinetic_energy": "O 89%"}, {"frequency_cm-1": 135, "symmetry": "Eu (⊥ c)", "relative_intensity": 22, "raman_active": false, "kinetic_energy": "Pd 59%, Y 21%"}, {"frequency_cm-1": 144, "symmetry": "B1u", "relative_intensity": null, "raman_active": false, "kinetic_energy": "Y 77%"}, {"frequency_cm-1": 170, "symmetry": "Eg", "relative_intensity": null, "raman_active": true, "kinetic_energy": "Y 84%, O 16%"}, {"frequency_cm-1": 173, "symmetry": "Eu (⊥ c)", "relative_intensity": 39, "raman_active": false, "kinetic_energy": "Y 47%, Pd 40%"}, {"frequency_cm-1": 177, "symmetry": "B1u", "relative_intensity": null, "raman_active": false, "kinetic_energy": "Pd 54%, O 24%, Y 22%"}, {"frequency_cm-1": 190, "symmetry": "A2g", "relative_intensity": null, "raman_active": false, "kinetic_energy": "Y 61%, O 39%"}, {"frequency_cm-1": 209, "symmetry": "B1g", "relative_intensity": null, "raman_active": true, "kinetic_energy": "O 100%"}, {"frequency_cm-1": 210, "symmetry": "Eu (⊥ c)", "relative_intensity": 33, "raman_active": false, "kinetic_energy": "O 63%, Pd 25%"}, {"frequency_cm-1": 213, "symmetry": "A1g", "relative_intensity": null, "raman_active": true, "kinetic_energy": "Y 99%"}, {"frequency_cm-1": 217, "symmetry": "A2u (∥ c)", "relative_intensity": 4, "raman_active": false, "kinetic_energy": "O 57%, Pd 23%, Y 20%"}, {"frequency_cm-1": 224, "symmetry": "B2u", "relative_intensity": null, "raman_active": false, "kinetic_energy": "O 100%"}, {"frequency_cm-1": 235, "symmetry": "Eu (⊥ c)", "relative_intensity": 46, "raman_active": false, "kinetic_energy": "Y 67%, O 22%"}, {"frequency_cm-1": 240, "symmetry": "Eg", "relative_intensity": null, "raman_active": true, "kinetic_energy": "O 96%"}, {"frequency_cm-1": 303, "symmetry": "B2g", "relative_intensity": null, "raman_active": true, "kinetic_energy": "Y 90%"}, {"frequency_cm-1": 311, "symmetry": "A2u (∥ c)", "relative_intensity": 40, "raman_active": false, "kinetic_energy": "O 49%, Y 39%"}, {"frequency_cm-1": 321, "symmetry": "A2g", "relative_intensity": null, "raman_active": false, "kinetic_energy": "O 61%, Y 39%"}, {"frequency_cm-1": 326, "symmetry": "Eu (⊥ c)", "relative_intensity": 3, "raman_active": false, "kinetic_energy": "O 79%, Pd 15%"}, {"frequency_cm-1": 353, "symmetry": "B1u", "relative_intensity": null, "raman_active": false, "kinetic_energy": "O 81%, Pd 19%"}, {"frequency_cm-1": 355, "symmetry": "A2u (∥ c)", "relative_intensity": 24, "raman_active": false, "kinetic_energy": "O 73%, Pd 27%"}, {"frequency_cm-1": 369, "symmetry": "Eu (⊥ c)", "relative_intensity": 55, "raman_active": false, "kinetic_energy": "O 93%"}, {"frequency_cm-1": 374, "symmetry": "A1g", "relative_intensity": null, "raman_active": true, "kinetic_energy": "O 100%"}, {"frequency_cm-1": 376, "symmetry": "A1u", "relative_intensity": null, "raman_active": false, "kinetic_energy": "O 98%"}, {"frequency_cm-1": 391, "symmetry": "B2g", "relative_intensity": null, "raman_active": true, "kinetic_energy": "O 92%"}, {"frequency_cm-1": 452, "symmetry": "Eu (⊥ c)", "relative_intensity": 0, "raman_active": false, "kinetic_energy": "O 98%"}, {"frequency_cm-1": 626, "symmetry": "B1u", "relative_intensity": null, "raman_active": false, "kinetic_energy": "O 86%", "motion": "stretches Pd–O"}, {"frequency_cm-1": 633, "symmetry": "A2u (∥ c)", "relative_intensity": 100, "raman_active": false, "kinetic_energy": "O 88%", "motion": "stretches Pd–O"}, {"frequency_cm-1": 654, "symmetry": "Eg", "relative_intensity": null, "raman_active": true, "kinetic_energy": "O 99%", "motion": "stretches Pd–O"}, {"frequency_cm-1": 697, "symmetry": "Eu (⊥ c)", "relative_intensity": 65, "raman_active": false, "kinetic_energy": "O 91%", "motion": "stretches Pd–O"}, {"frequency_cm-1": 733, "symmetry": "A1g", "relative_intensity": null, "raman_active": true, "kinetic_energy": "O 99%", "motion": "stretches Pd–O"}, {"frequency_cm-1": 746, "symmetry": "B2g", "relative_intensity": null, "raman_active": true, "kinetic_energy": "O 98%", "motion": "stretches Pd–O"}]}, "structure": {"cell": {"a": 6.458, "c": 5.795}, "sites": [["Sr", "2a", 0, 0, 0], ["Y", "4h", 0.173, 0.673, 0.5], ["Pd", "2d", 0, 0.5, 0], ["O", "2b", 0, 0, 0.5], ["O", "8k", 0.3556, 0.8556, 0.2542]], "relaxed_in": "r²SCAN", "starting_structure": "a calculated one from the Alexandria database"}, "ground_state": {"method": "r²SCAN", "program": "dft", "energy_above_hull_meV_per_atom": 56, "magnetic_order": "none"}, "notes_on_the_results": {"notes": ["The Born charges, as means over directions and each element's atoms, are 2.67 for Sr, 4.08 for Y, 1.12 for Pd and −2.39 for O. A line's dipole needn't follow from the mean Born charges, since their principal values run from −0.61 to 2.50 for Pd and from −3.46 to −1.70 for O.", "The lowest vibration at Γ, at 19i cm⁻¹, is too near zero to tell whether the crystal would distort."]}, "run_times": {"this_property": ["r²SCAN DFPT Γ-point phonons, permittivity and Born charges with their ground state (18 atoms, 54 k-points, further k-points of its own for the field's response): 57 s on 16 vCPUs (Intel Xeon).", "r²SCAN DFPT Γ-point phonons with their ground state (18 atoms, 250 k-points): 2.0 min on 16 vCPUs (Intel Xeon).", "Together these used 47 vCPU-minutes."]}}